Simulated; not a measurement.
{"formula": "Mg6CdZnO8", "space_group": "P4/mmm", "property": "point defect", "of": {"defect": "Cd on Zn's site"}, "method": {"name": "r²SCAN supercell at one k-point, searched from several starting structures in PBEsol, relaxed in VASP, given its energies by single points in our DFT code, corrected for its size, and set against HSE06's band edges", "program": "VASP 6.6.1 for the supercells' structures, with our DFT code for their energies, our DFT code for the band edges and the permittivity, and pydefect 0.10.1 for the correction", "known_error": "This sort of defect wasn't checked systematically, but donors' levels deeper than 0.1 eV were 0.4 eV from measured ones on average, and anion vacancies' 0.6 eV; formation energies were 0.5 eV off for Schottky and Frenkel pairs, nearly all in halides, and a like calculation of neutral oxygen vacancies was 0.8 eV off. All those tests but the oxygen vacancies' had VASP's energies for the supercells, and not our DFT code's. The cells weren't relaxed again in our DFT code, which would usually change the energies only slightly."}, "notes": ["Charges from +2 to −2 were calculated, in a supercell of 80 atoms whose images lie 9.6 Å apart. There, at one mean-value k-point, away from Γ, VASP relaxed 13 defect structures with PBEsol, and then, with r²SCAN, the best at each charge that the defect held. A relaxation stops, often at its first step in the second functional, once it is predicted to gain under 4 meV more in the first or 8 meV in the second, and that gain is counted. One that runs out of steps may have up to 50 meV left. The size correction (after Kumagai and Oba) uses a static permittivity of 12.9 to 15.3 by axis.", "An electron that might trap itself beside it wasn't sought. Only the nearest neighbours are listed, so longer bonds may be left out. HSE06 often makes so wide a gap too narrow, by a few tenths of an eV or, in the widest, by over 2 eV, so levels may lie further from one edge or both than is given, and one just inside the true gap may be missed. The edges' error also passes into the formation energies of charged states, and of those with a shallow or localised carrier.", "The remaining notes are on the crystal's structure and ground state.", "The gap of an oxide of Zn, Cd, In or tetravalent Sn in r²SCAN is often half the real one."], "caution": "Some of these results are doubtful; see the notes after them.", "values": {"host_band_gap_eV": 2.96, "stable_charges": [0], "transition_levels": [], "formation_energy_with_fermi_level_at_valence_band_top_eV": {"0": 0.9}, "formation_energy_with_fermi_level_in_mid_gap_eV": 0.9, "growth_for_these_energies": {"favours_the_defect": "most", "chemical_potentials_from_elements_at_0_K_eV": {"Cd": -1.41, "Zn": -2.17}, "in_equilibrium_with": ["the phases into which the crystal would decompose, in its place", "solid CdO from the Materials Project", "solid ZnO from the Materials Project"]}}, "structure": {"cell": {"a": 4.32, "c": 8.57}, "sites": [["Mg", "1a", 0, 0, 0], ["Mg", "1b", 0, 0, 0.5], ["Mg", "4i", 0, 0.5, 0.2565], ["Cd", "1c", 0.5, 0.5, 0], ["Zn", "1d", 0.5, 0.5, 0.5], ["O", "2e", 0, 0.5, 0.5], ["O", "2f", 0, 0.5, 0], ["O", "2g", 0, 0, 0.25], ["O", "2h", 0.5, 0.5, 0.2651]], "relaxed_in": "r²SCAN", "starting_structure": "a calculated one from the Materials Project"}, "ground_state": {"method": "r²SCAN", "program": "our DFT code", "energy_above_hull_meV_per_atom": 79, "magnetic_order": "none"}, "notes_on_the_results": {"notes": ["Aligned by the mean electrostatic potential, HSE06's valence-band top lies 0.78 eV below r²SCAN's, and its conduction-band bottom 0.14 eV above r²SCAN's, whose gap is 2.04 eV with the supercell's settings. Unless it is said below, a deep level stays put while those edges move, so its depth changes by that edge's shift.", "The formation energies and levels are from single points in our DFT code with r²SCAN, at the same k-point, on the structures that VASP relaxed: the perfect cell's and the defect's at a charge of 0. The elements' energies are our DFT code's too, as the chemical potentials are. The structures, the spins and the orbitals that decide which states count are VASP's. So are r²SCAN's own gap and band edges above.", "The defect is neutral at every Fermi level, with no level in the gap.", "At a charge of 0, it has 6 O at 2.14 to 2.26 Å, where Zn had 6 O at 2.01 to 2.16 Å.", "These energies put the crystal 79 meV per atom above its competing phases of other formulas, so it is taken as level with them, which narrows the chemical potentials' range or fixes them.", "O₂ is taken as no richer than at 1000 K and 1 bar, and all else is at 0 K. No growth is in equilibrium with so unstable a crystal. Its own atoms' chemical potentials are on average 0.08 eV higher than those that are used, and one element's may be many times that, which would shift the formation energies, but not the levels.", "Another form of this crystal is 1 meV per atom lower, so this one may be unstable to a distortion that this supercell can't hold."]}, "run_times": {"this_property": ["Our DFT code, r²SCAN single point (16 atoms, 64 k-points): 8 s on 4 vCPUs (Intel Xeon).", "Our DFT code, HSE06 single point (16 atoms, 64 k-points): 21 s on 16 vCPUs (Intel Xeon).", "Our DFT code, r²SCAN single point with band energies (16 atoms, 128 k-points, bands at 4 k-points): 10 s on 4 vCPUs (Intel Xeon).", "Our DFT code, r²SCAN DFPT Γ-point phonons, permittivity and Born charges with their ground state (16 atoms, 64 k-points, further k-points of its own for the field's response): 37 s on 16 vCPUs (AMD EPYC).", "pydefect, finite-size charge corrections, 14 runs: 2 to 3 s each on 4 vCPUs (AMD EPYC), summing to 37 s.", "Our DFT code, r²SCAN single point, 2 runs (80 atoms, 1 k-point): 6 to 44 s each on 4 vCPUs (Intel Xeon).", "Its runs, timed or not, include those on the perfect crystal, and any on an element, but not those behind its hull of competing phases."]}}